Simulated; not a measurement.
{"property": "adsorption energy", "adsorbate": "SiMe3Cl", "adsorbate_name": "chlorotrimethylsilane", "adsorbate_formula": "C3H9ClSi", "surface": "θ-TaN(0001), with a full layer of NH in the places of the next N", "series": ["Adsorption of trimethylsilyl compounds, Me3SiX, on θ-TaN(0001), with a full layer of NH in the places of the next N, changing the group X", "Adsorption of SiMe3Cl on NHx-ended nitrides, changing the nitride"], "definition": "The energy of the slab with one adsorbate, less those of the relaxed clean slab and the free adsorbate, so that a negative one means binding. It has no zero-point, thermal or spin–orbit term.", "method": "Plane-wave PAW DFT, with a dipole correction and Gaussian smearing of 0.2 eV, extrapolated to none. r²SCAN+rVV10 relaxed the slabs at a cutoff of 570 eV with a shifted 2×2 mesh, and their energies are single points with a shifted 3×3 mesh. rev-vdW-DF2 and vdW-DF2 each relaxed the lowest structure and its references again, with no search of its own (so a looser form may be lower in it) and with the slab scaled to its own lattice, at 510 eV (570 for vdW-DF2). The free adsorbate is in a box, at Γ with 0.01 eV of smearing, relaxed from a conformer that the learned potential OrbMol chose. The DFT code's cutoffs are the middle of a smooth edge, and its single points have its search for lower electronic states. The slab's runs have no spin.", "slab": "The slab was cut from the bulk crystal, with 7 atomic layers, and Ta outermost on both sides. The lowest 3 are held at the bulk's places. Its cell has 48 Ta, 48 N and 12 H, and one adsorbate on one side, which is 1.12 per nm².", "search": "The learned potential PET-MAD with D3 and another learned potential proposed poses from 240 starts and 48 further moves. DFT took a few steps in 10 trials, and went on to relax 4. The search was for the whole molecule, and didn't look for its reactions, whose products may lie much lower. Starts were put in contact, so a barrier may lie between the gas and a structure here.", "known_errors": "This sort of face wasn't checked against measurements. On others r²SCAN+rVV10 mostly bound small adsorbates too strongly, with mean errors of 23% for atoms, radicals and CO on bare metals, 31% for other molecules there and 41% on bare conducting compounds. Against the RPA on its own structures, on Cu, Ru, Mo and TiN, r²SCAN+rVV10 bound molecules more strongly by 0.42 eV on average (44%, in 38 cases), and atoms and radicals by 0.45 eV (12%, in 17). rev-vdW-DF2 did so by 21% and 13%. In 70 random cases, two searches that were at least as thorough as this one differed by over 0.05 eV in five (by up to 1.2 eV, or about 50%), and in a sixth only one of them found a minimum with the molecule whole. So a lower structure is missed in a few per cent or more. In 25 cases, 1.3 to 2 times the area moved the energy by 0.02 eV on average (1%), and 0.19 at most. On ten metallic faces two more held layers moved CO's and O's energies by 0.06 eV on average (2%), and by 0.13 at most.", "notes": ["θ-TaN has the structure of WC, and isn't the usual hexagonal phase, ε. Barrier films are mostly cubic or amorphous. The full, ordered layer is an idealised ending."], "adsorption_energy_eV": {"r²SCAN+rVV10": -0.49, "rev-vdW-DF2": -0.41, "vdW-DF2": -0.44}, "agreement": "The 3 functionals agree on the sign. They span 0.08 eV, or 16% of r²SCAN+rVV10's value.", "in_r²SCAN+rVV10": {"geometry": {"about": "A bond here is a distance within 0.4 Å of the sum of two covalent radii, or 0.3 Å with H.", "binding": "No atom of it is within bonding distance of the surface, and it has no ordinary hydrogen bond.", "pair_that_comes_nearest_to_a_bond_ang": {"adsorbate H to surface Ta": 3.42}, "height_of_its_lowest_C_over_the_outermost_N_ang": 3.28, "its_most_changed_bonds_free_and_adsorbed_ang": {"Si–Cl": [[2.081, 2.093]]}, "largest_move_in_the_slab_but_for_H_ang": {"N": 0.01}, "shortest_distance_to_its_periodic_images_ang": 5.92}, "parts_of_the_energy_eV": {"straining_the_slab": 0.02, "straining_the_adsorbate": 0.0, "between_its_periodic_images_without_the_slab": -0.01, "joining_the_two_in_those_shapes": -0.5}, "rVV10's_term_within_the_whole_eV": -0.36, "bader_charges_e": {"net_on_the_adsorbate's_atoms": -0.01}, "dipole_of_the_free_adsorbate_debye": 2.26, "work_function_clean_and_covered_eV": [2.97, 2.78], "d_band_centre_of_the_clean_site_from_the_fermi_level_eV": {"Ta": 2.13}, "other_relaxed_structures": [{"binding": "No atom of it is within bonding distance of the surface, and it has no ordinary hydrogen bond.", "energy_from_the_same_zero_eV": -0.46}], "structure": {"about": "In Å, from the slab's nearest atom, with z along the outward normal.", "cell_ang": [[10.15, 0.0, 0.0], [-5.075, 8.79, 0.0], [0.0, 0.0, 32.0]], "adsorbate": ["Si -1.64 2.99 2.96", "C -0.84 4.52 2.28", "H 0.22 4.56 2.55", "H -0.91 4.53 1.18", "H -1.33 5.42 2.66", "C -0.87 1.44 2.27", "H 0.19 1.38 2.55", "H -1.37 0.55 2.65", "H -0.93 1.43 1.18", "C -1.64 2.98 4.82", "H -2.15 2.10 5.21", "H -0.61 2.98 5.20", "H -2.14 3.87 5.22", "Cl -3.64 3.00 2.36"], "nearest_atoms_of_the_slab": ["H 0.00 0.00 0.00", "H 0.00 5.98 0.00", "H -2.68 1.54 0.00", "H -2.68 4.44 0.00", "H 0.03 2.99 0.00", "N -0.03 5.92 -1.01", "N -0.03 0.05 -1.01", "N -2.59 1.52 -1.01", "N -2.59 4.45 -1.01", "H -5.09 2.99 -0.01", "N -0.03 2.98 -1.00", "Ta -0.89 1.52 -2.23", "Ta -0.89 4.45 -2.23", "H 2.52 4.46 0.00", "H 2.52 1.52 0.00", "H -2.57 -1.40 0.00", "H -2.57 7.38 0.00", "N -5.11 2.99 -1.02"]}}, "as_the_other_functionals_relaxed_it": {"rev-vdW-DF2": {"lattice_longer_by_percent": 0.3, "distance_from_its_H_to_H_ang": 2.09}, "vdW-DF2": {"lattice_longer_by_percent": 2.7, "distance_from_its_Cl_to_H_ang": 2.84}}, "orbital_levels_from_the_vacuum_eV": {"about": "An empty level within 1.2 eV of the vacuum is left out.", "r²SCAN+rVV10": {"free_adsorbate": {"highest_filled": -7.3}}}, "runs_below": "They are those on the slab with its adsorbate, and any that ran out of memory. The references' had like inputs, and are left out with their warnings. The first steps were stopped after six on purpose, which the DFT code can call a failure.", "run_times": ["relaxations with a learned potential, and not DFT (122 atoms): 37 s on one shared H100.", "search for poses with the learned potential PET-MAD-S 1.6.0 and D3 (122 atoms): 1,611 s on 16 vCPUs (AMD EPYC).", "r²SCAN+rVV10 first steps from several poses in the DFT code, 3 runs (122 atoms): 1,101 to 1,447 s each on 8 vCPUs (AMD EPYC).", "r²SCAN+rVV10 relaxation (122 atoms): 162 s on 8 vCPUs (AMD EPYC).", "run in the DFT code that needed more memory, 2 runs: 1,282 to 1,513 s each on 8 vCPUs (AMD EPYC).", "r²SCAN+rVV10 single point (122 atoms): 693 s on 16 vCPUs (AMD EPYC).", "r²SCAN+rVV10 single point, 3 runs (122 atoms): 1,091 to 1,243 s each on 8 vCPUs (AMD EPYC).", "rev-vdW-DF2 relaxation (122 atoms): 322 s on 8 vCPUs (AMD EPYC).", "rev-vdW-DF2 single point (122 atoms): 248 s on 8 vCPUs (AMD EPYC).", "vdW-DF2 relaxation (122 atoms): 614 s on 8 vCPUs (AMD EPYC).", "vdW-DF2 single point (122 atoms): 380 s on 8 vCPUs (AMD EPYC)."]}